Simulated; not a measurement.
{"material": "amorphous Si₆₈Ba₁₆Al₁₀P₆ oxide", "nominal_atomic_percent": {"Al": 3.55, "Ba": 5.67, "O": 64.54, "P": 2.13, "Si": 24.11}, "how_its_cells_were_made": "The learned potential PET-MAD-S 1.6 cooled 6 melts of about 101 atoms (starting temperature 4000 to 4300 K) at 88 to 94 K/ps, with its pressure corrected to DFT's, to 45% of their starting temperature, and then to 300 K in a few ps. VASP, in r²SCAN+rVV10 without spin, then relaxed each glass's atoms and volume at 0 K. Springs kept the hot anions from pairing. So fast a quench leaves more disorder than a real glass has, and the composition may really crystallise or unmix.", "cell": "Number 1 of 6. One cell's values scatter about the glass's.", "atoms_in_the_cell": {"Al": 4, "Ba": 6, "O": 65, "P": 2, "Si": 24}, "structure": {"method": "A learned potential's quench, last relaxed in r²SCAN+rVV10 by our DFT code.", "cubic_cell_side_angstrom": 11.389, "positions_angstrom": {"Al": [[2.38, 1.61, 3.75], [7.62, 9.48, 0.44], [6.28, 3.75, 9.12], [9.35, 4.44, 9.16]], "Ba": [[4.95, 9.16, 7.89], [6.7, 4.52, 2.02], [3.64, 9.61, 0.06], [8.75, 4.05, 5.15], [1.27, 4.79, 5.76], [7.86, 0.7, 9.18]], "O": [[0.32, 6.72, 2.85], [5.09, 2.41, 6.51], [1.32, 7.61, 0.63], [0.87, 2.46, 7.67], [4.16, 4.63, 5.99], [4.45, 9.57, 5.05], [1.32, 3.04, 10.42], [11.06, 9.49, 1.28], [10.01, 1.94, 3.61], [1.4, 6.81, 8.64], [3.82, 8.34, 2.87], [6.44, 0.06, 7.12], [3.93, 6.35, 7.94], [4.95, 6.15, 3.64], [5.0, 6.3, 0.78], [3.87, 1.37, 11.33], [2.59, 6.7, 4.78], [2.75, 6.04, 2.21], [3.98, 3.87, 0.91], [6.33, 8.35, 3.95], [7.94, 3.46, 9.35], [8.69, 10.17, 1.86], [5.59, 2.15, 9.35], [11.26, 2.77, 1.29], [6.14, 4.74, 7.67], [10.62, 10.98, 3.52], [5.43, 4.66, 10.31], [5.59, 0.76, 4.67], [9.08, 6.22, 9.26], [6.3, 8.56, 1.02], [10.47, 6.09, 5.03], [2.59, 9.11, 9.07], [5.27, 10.53, 2.66], [10.37, 4.16, 10.52], [2.44, 2.05, 2.09], [5.88, 3.56, 4.44], [7.3, 0.85, 2.8], [7.48, 6.48, 11.34], [9.18, 1.42, 1.12], [9.81, 8.37, 3.38], [2.1, 9.74, 6.03], [0.31, 8.94, 7.48], [9.01, 3.86, 2.34], [0.92, 1.63, 4.6], [3.04, 5.76, 10.47], [10.09, 7.2, 0.2], [0.29, 8.45, 5.03], [3.41, 2.81, 4.63], [4.67, 11.07, 9.6], [0.87, 5.03, 0.76], [2.89, 11.35, 3.95], [7.5, 5.96, 4.12], [2.34, 4.36, 8.37], [11.23, 10.83, 5.88], [7.23, 11.2, 0.26], [3.05, 1.81, 8.91], [10.2, 1.71, 6.02], [5.37, 7.92, 10.09], [0.14, 8.8, 10.05], [10.06, 3.8, 7.61], [10.12, 1.28, 8.68], [3.84, 0.17, 6.5], [5.02, 1.82, 2.22], [5.74, 6.82, 6.06], [8.39, 8.72, 10.47]], "P": [[4.69, 3.33, 5.3], [0.56, 9.53, 6.08]], "Si": [[1.27, 6.3, 1.62], [10.61, 2.23, 7.55], [1.18, 8.45, 8.84], [8.8, 7.12, 10.55], [1.85, 2.86, 8.9], [5.05, 5.65, 6.97], [5.35, 0.79, 6.28], [4.29, 5.11, 11.29], [10.15, 9.76, 2.61], [4.33, 1.23, 9.74], [6.04, 7.31, 11.38], [10.86, 0.92, 4.66], [3.25, 10.63, 5.31], [3.45, 6.8, 3.47], [6.22, 6.79, 4.46], [10.84, 7.31, 4.1], [9.89, 2.57, 2.11], [3.76, 2.29, 1.25], [5.72, 0.66, 3.1], [2.69, 5.86, 8.9], [8.11, 0.34, 1.52], [11.29, 8.29, 0.18], [0.21, 3.74, 0.03], [5.01, 9.2, 3.57]]}}, "density": {"method": "The volume that VASP's r²SCAN+rVV10 gave after the learned potential's quench.", "known_error": "It was 4% from the measured density (root mean square) in 45 oxide glasses and dense films.", "g_per_cm3": 3.04}, "thermal_conductivity": {"method": "Calculated by the harmonic theory of Allen and Feldman, in r²SCAN+rVV10 without spin, by our plane-wave PAW DFT code. That relaxed the cell's atoms again at its volume, to 0.003 eV/Å, and found its force constants by perturbation theory, at 500 eV and Γ. They were interpolated to 4×4×4 wavevectors, with the long-ranged forces of the Born charges. A mode's diffusivity sums its couplings to the others by the heat flux, and we gave that sum's delta function a Gaussian's standard deviation of 1.4 meV, which is four spacings of the lower half of the modes. The modes have Bose–Einstein statistics, and the structure is frozen at every temperature. Anharmonicity, the long free paths of sound waves, any electrons' heat and a film's interfaces are left out.", "known_error": "It usually reads low, and it failed its check on films. For about 55 bulk oxide glasses at room temperature, it gave a median 0.8 of the measured value, and 0.65 to 1.1 for eight in ten. About a quarter of those were measured as diffusivities, which we multiplied by our own heat capacities. For 19 oxide and nitride films the median was 0.8 too, but that range was 0.5 to 1.6, and it predicted the changes between one laboratory's films no better than assuming none. In–Zn and In–Ga–Zn oxides read 0.45 to 0.75, and no oxide of Hf or Zr could be checked. Other temperatures are nearly unchecked, and the cold values can be much lower still, as Si₃N₄'s was at 100 K.", "at_300_k_w_per_m_k": 0.696, "along_x_y_and_z_at_300_k_w_per_m_k": [0.626, 0.732, 0.73], "by_temperature_w_per_m_k": {"100 K": 0.347, "150 K": 0.479, "200 K": 0.574, "250 K": 0.643, "300 K": 0.696, "400 K": 0.77, "500 K": 0.817, "600 K": 0.848}}, "dielectric_response": {"method": "Perturbation theory in r²SCAN+rVV10 by our DFT code, on a shifted 2×2×2 mesh, with the ions' part from the harmonic modes at Γ. One soft mode can dominate that part in a cell.", "known_error": "These weren't themselves checked against measurements. In 356 oxide cells both constants were a median 2% above those of a method in VASP, whose static constant erred by about 25% against measured oxides. That one was 1.6 to 1.8 times too high for five of nine films with much La or Zr, and only 0.4 to 0.6 of the four highest measured constants, those of Nb₂O₅, SrTa₂O₆, LaLuO₃ and a bismuth borate.", "electronic_dielectric_constant": 2.44, "static_dielectric_constant": 5.99, "mean_born_charges_e": {"Al": 2.62, "Ba": 2.6, "O": -1.7, "P": 3.64, "Si": 3.21}}, "run_times": ["r²SCAN+rVV10 relaxation, perturbation theory with a field and Allen–Feldman sums in our DFT code (101 atoms): 459 s on 16 vCPUs (AMD EPYC)."]}